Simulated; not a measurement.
{"formula": "Sc4C2As", "space_group": "Cmcm", "property": "a calculation that gave no result", "of": {"calculation": "magnetocrystalline anisotropy", "settings": {"functional": "r2SCAN", "self-consistent": false}}, "method": {"name": "magnetocrystalline anisotropy, for the crystal as relaxed in r²SCAN", "program": "dft"}, "notes": ["The remaining notes are on the crystal's structure and ground state.", "r²SCAN can give a metal moments that are too large, or that the real one lacks, and can choose the wrong order."], "caution": "The crystal's structure or ground state is in some doubt; see the notes after the results.", "structure": {"cell": {"a": 3.494, "b": 11.178, "c": 11.552}, "sites": [["Sc", "4a", 0, 0, 0], ["Sc", "4c", 0, 0.4307, 0.25], ["Sc", "8f", 0, 0.2626, 0.606], ["C", "8f", 0, 0.3656, 0.0599], ["As", "4c", 0, 0.1117, 0.25]], "relaxed_in": "r²SCAN", "starting_structure": "a calculated one from the Open Quantum Materials Database"}, "ground_state": {"method": "r²SCAN", "program": "dft", "energy_above_hull_meV_per_atom": 0, "magnetic_order": "antiferromagnetic", "kind_of_order_is_decided_in_this_method": false}, "notes_on_the_results": {"notes": ["The anisotropy is not settled, since the spins' response to spin–orbit coupling could not be solved.", "The remaining notes are on the crystal's structure and ground state.", "The magnetic order is undecided, since the lowest states are too close to rank with confidence."]}, "run_times": {"this_calculation": ["r²SCAN single point with force-theorem magnetic anisotropy, stopped by an error (14 atoms, 192 k-points, spin-polarised): 94 s on 16 vCPUs (AMD EPYC)."]}}